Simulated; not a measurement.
{"formula": "Li2Ag2Al", "space_group": "C2/m", "property": "orbital make-up of the electronic states", "method": {"name": "r²SCAN, with Löwdin's projections of the states", "program": "our DFT code", "known_error": "In our tests on 61 crystals, our DFT code and VASP agreed within 0.05 eV on a centre and 1 point on a share nine times in ten, but another choice of orbitals often changes a share by 10 to 60% of itself, and typically moves a centre by 0.1 eV, or by 0.3 for an early metal's d and 0.7 for a metal's p."}, "notes": ["Our DFT code projects the states on free atoms' orbitals, made orthogonal by Löwdin's method, and our own script averages over energy, so counts and shares are approximate.", "A shell's centre is the mean energy of the middle 80% of its filled states, over all its element's atoms, and its marks are the means around their 10% and 90% points. Its count includes its share of the bonds, so a formally empty shell has one too.", "Energies are from the Fermi level, and states are counted down to −12 eV, or −17 for Al 3p. A shell may have gaps between its marks, so its centre is a mean and needn't be a level. Weight in a distant band can pull a mark far out, and the centre too.", "Densities of states are of both spins, and are converged to about 5%, except beside narrow peaks and in dips. Those at the Fermi level are averaged over about 0.1 eV, so beside a steep edge they take in its tail.", "The rest of the states lies in shells that aren't named, such as most elements' outer s, or in no orbital, as between the atoms. Most metals' empty p shells aren't projected on, so their neighbours' counts and shares take in part of that weight."], "values": {"filled_shells": {"Ag 4d": {"electrons_per_atom": 9.8, "centre_eV": -5.24, "lower_mark_eV": -6.0, "upper_mark_eV": -4.3}, "Al 3p": {"electrons_per_atom": 2.9, "centre_eV": -2.46, "lower_mark_eV": -5.9, "upper_mark_eV": -0.3}}, "states_at_the_fermi_level_per_eV_per_atom": 0.33, "mean_states_per_eV_per_atom_in_ranges_from_the_fermi_level": {"−1.5 to 0 eV": 0.31, "−0.3 to 0 eV": 0.33, "0 to 0.3 eV": 0.29, "0 to 1.5 eV": 0.24}, "shares_at_the_fermi_level_percent": {"Al 3p": 59, "Ag 4d": 9, "the rest": 32}, "states_at_the_fermi_level_per_eV_per_atom_of_its_element": {"Ag 4d": 0.075, "Al 3p": 0.96}}, "structure": {"cell": {"a": 7.624, "b": 4.427, "c": 5.278, "beta": 118.34}, "sites": [["Li", "4i", 0.2027, 0, 0.6073], ["Ag", "4i", 0.3968, 0, 0.1903], ["Al", "2a", 0, 0, 0]], "relaxed_in": "r²SCAN", "starting_structure": "a calculated one from the Alexandria database"}, "ground_state": {"method": "r²SCAN", "program": "our DFT code", "energy_above_hull_meV_per_atom": 10, "magnetic_order": "none"}, "notes_on_the_results": {"notes": ["Within 1.5 eV of the Fermi level the density of states, per eV and atom and averaged over about 0.1 eV, is highest (0.35) at −0.90 eV. Within 1.5 eV of the Fermi level it is lowest (0.18) at the upper end of that range.", "The remaining notes are on the crystal's structure and ground state.", "The crystal's structure is within 0.1 Å of space group R-3m."]}, "run_times": {"this_property": ["Our DFT code, r²SCAN single point with density of states (5 atoms, 800 k-points, 4,536-point k-mesh for the density of states): 12 s on 16 vCPUs (AMD EPYC)."]}}